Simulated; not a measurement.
{"formula": "Bi2FeF11", "space_group": "Ibam", "property": "band gap", "method": {"name": "HSE06, without phonons or spin–orbit coupling", "program": "dft", "known_error": "In our tests on 44 magnetic insulators of 3d metals, HSE06 missed the measured gap, mostly an edge of absorption, by 0.7 eV on average, and was usually too wide."}, "notes": ["Whether the gap is direct is judged in the zone of the magnetic cell, which is twice as large as the crystal's primitive cell and folds its bands.", "Spin–orbit coupling, which is left out, may narrow or close this gap.", "In our tests on 266 insulators with bismuth, it took 0.45 eV off the gap in the median, and up to 1.7.", "HSE06 can hold up moments and open a false gap in a compound that is really a metal, as many with one d electron or a mixed valence are.", "HSE06 with spin–orbit coupling isn't set up here for magnets.", "The remaining notes are on the crystal's structure and ground state.", "r²SCAN+U can choose the wrong magnetic order, or give one to a crystal that really has none."], "caution": "The crystal's structure or ground state is in some doubt; see the notes after the results.", "structure": {"cell": {"a": 8.187, "b": 9.949, "c": 10.316}, "sites": [["Bi", "8j", 0.1321, 0.3108, 0], ["Fe", "4a", 0, 0, 0.25], ["F", "4d", 0.5, 0, 0], ["F", "8j", 0.1376, 0.7135, 0], ["F", "16k", 0.0763, 0.1315, 0.1334], ["F", "16k", 0.2426, 0.4044, 0.1563]], "relaxed_in": "r²SCAN+U (U = 2.5 eV on Fe)", "starting_structure": "a calculated one from the Alexandria database"}, "values": {"band_gap_eV": 0.28, "gap_type": "direct", "least_direct_gap_eV": 0.28, "band_gap_with_spin_orbit_eV": null, "sizes_of_the_largest_moments_within_atomic_spheres_μB": {"Fe": 4.03, "F": 0.11}}, "ground_state": {"method": "r²SCAN+U", "program": "dft", "energy_above_hull_meV_per_atom": 138, "band_gap_eV": 0.0, "band_gap_with_spin_orbit_eV": 0.0, "magnetic_order": "antiferromagnetic", "kind_of_order_is_decided_in_this_method": false}, "notes_on_the_results": {"notes": ["The remaining notes are on the crystal's structure and ground state.", "The magnetic order is undecided, since the lowest states are too close to rank with confidence.", "The ground state's Fermi level lies about 1.0 eV below a gap of about 1.1 eV, with 8 holes between them for every 56 atoms.", "The crystal comes out as a metal with its U, which suits insulators: a U favours moments, and an order of charges or orbitals that would open a gap can be missed."]}, "run_times": {"this_property": ["HSE06 single point with band energies, 4 runs (56 atoms, 9 k-points, spin-polarised): from 1.7 min to 2.8 min (both of those: bands at 5 k-points) on 32 vCPUs, summing to 8.8 min.", "PBEsol+U single point, 2 runs (56 atoms, 4 k-points, spin-polarised): 18 to 20 s each on 4 vCPUs (AMD EPYC).", "PBEsol+U search for the lowest filling of the orbitals (56 atoms, 4 k-points, spin-polarised, light settings): 28 s on 4 vCPUs (AMD EPYC).", "Together these used 4.7 vCPU-hours."]}}